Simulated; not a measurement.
{"formula": "ZrB2", "space_group": "P6/mmm", "property": "dilute substitutional solute", "of": {"solute": "Co"}, "method": {"name": "r²SCAN supercell, relaxed in a fixed cell and corrected for its strain", "program": "dft", "known_error": "In pure non-magnetic metals, plain r²SCAN missed 22 measured heats of solution by 0.13 eV on average and up to 0.5, 32 changes of volume by 0.6 Å³ and up to 3.8, with transition metals' the worst, and 18 bindings with a vacancy by 0.07 eV and up to 0.2, and all three heats at saturation were 0.3 to 0.7 eV too high; no compound was checked."}, "notes": ["One atom of Co took the place of one of Zr or B in a supercell of 81 atoms that repeats every 9.5 Å, and the atoms were relaxed in the fixed cell. Each of two unlike sites was calculated."], "caution": "Some of these results are doubtful; see the notes after them.", "values": {"heat_of_solution_from_its_element_eV": null, "heat_of_solution_at_saturation_eV": null, "change_of_volume_Å3_per_solute_atom": null}, "structure": {"cell": {"a": 3.168, "c": 3.551}, "sites": [["Zr", "1a", 0, 0, 0], ["B", "2d", "1/3", "2/3", 0.5]], "relaxed_in": "r²SCAN", "starting_structure": "a measured one from the Crystallography Open Database"}, "ground_state": {"method": "r²SCAN", "program": "dft", "energy_above_hull_meV_per_atom": 0, "magnetic_order": "none"}, "notes_on_the_results": {"notes": ["With the Co on B, a check fails. It seems to shift the Fermi level of so small a supercell, which can make its energy far too high. So the numbers below are only as calculated, and none counts as a value.", "Its heat of solution on Zr is 1.43 eV, counted from ferromagnetic fcc Co (space group Fm-3m, lower in r²SCAN than its usual form). That is for the growth of the host that favours the solute most, with a chemical potential, counted from the element at 0 K, of −3.19 eV for Zr, in equilibrium with elemental B. The heat would be 1.74 eV on B, in the growth that favours each. So those differences needn't be site preferences. The Co prefers the site of Zr to that of B by 1.90 eV where the host is grown poorest in Zr, and the site of B to that of Zr by 2.88 eV where it is poorest in B. At saturation the heat on Zr is 2.09 eV, with chemical potentials, counted from the elements at 0 K, of −0.49 eV for Co and −3.02 eV for Zr, in equilibrium with solid ZrCoB₄ from OQMD. That heat depends on how stable solid ZrCoB₄ really is, for which only a predicted structure was used. The higher the heat at saturation, the less dissolves. r²SCAN puts the magnetic metal Co too low in energy beside many of its compounds, so a heat that is counted from it may be some tenths of an eV too high, above all where the solute loses its moment.", "With the Co on Zr, relaxing moves the nearest atoms: 12 B by 0.02 Å inwards. The Co stays on the site, and as nearest neighbours has 12 B at 2.53 Å. By the cell's stress and the host's bulk modulus, each atom of Co would shrink the crystal by 4.6 Å³, or 45% of a mean atom's volume. For the fixed cell's strain, 0.01 eV has been taken off its energy there. The Co has a moment of 2.22 μB. A real solute's may fluctuate or be screened, which this calculation can't show, and its size and heat depend on it. The cell has a net moment of 2.93 μB, along the solute's.", "No site between the atoms was calculated. Each cell was relaxed again after the Co had been pushed 0.3 Å off its place, so that no symmetry could hold it. That gained no more than 0.02 eV. A lower form may still have been missed. Zero-point motion and the entropy of vibrations are left out."]}, "run_times": {"this_property": ["Choice of a supercell: 4 s on 16 vCPUs (AMD EPYC).", "r²SCAN single point, 3 runs (3 atoms, 18×18×18 k-mesh): 7 to 8 s each on 4 vCPUs (AMD EPYC), summing to 22 s.", "r²SCAN single point, 4 runs (81 atoms): from 21 s (3×3×3 k-mesh, spin-polarised) to 2.1 min (6×6×6 k-mesh, spin-polarised) on 16 vCPUs (AMD EPYC), summing to 4.2 min.", "r²SCAN relaxation in a fixed cell, 9 runs (81 atoms, 3×3×3 k-mesh): from 13 s (4 steps) to 2.7 min (spin-polarised, 5 steps) on 16 vCPUs (AMD EPYC), summing to 8.0 min.", "Together these used 3.3 vCPU-hours.", "Its runs, timed or not, include those on the perfect crystal, but not any shared ones behind its elements' energies and its competing phases."]}}